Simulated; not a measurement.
{"material": "Mo₂B on β-Ga₂O₃(001)", "family": "contacts to zinc oxide and gallium oxide", "design": {"semiconductor": "beta-Ga2O3", "face": "(001)", "contact": "Mo2B"}, "name": "Mo₂B on β-Ga₂O₃(001)", "semiconductor": "beta-Ga2O3", "semiconductor_face": "(001)", "contact": "Mo2B", "contact_structure": "relaxed from COD 1511240", "contact_space_group": "I4/mcm", "spin": "none, so any magnetic order is left out", "terminating_element": null, "segregated_element": null, "method": "Periodic cells of alternating semiconductor and contact, each with two interfaces and its own orientation of the contact, which takes the strain. The learned potential PET-MAD chose each cell's endings and arrangement. The DFT code then relaxed all but the semiconductor's middle in r²SCAN (PAW, 480 eV). A barrier joins r²SCAN's Fermi level to the bulk's HSE06 band edges through the electrostatic potential in that middle. It and the interface energy are means of the cell's two interfaces. The interface energy is against the bulk semiconductor and the strained contact, whose strain energy is the learned potential's, at the chemical potentials given, which are in the middle of any range that is left free, and against the pure element for any added atoms. That with no reservoir has each cell at the potentials that favour it least, of those that the two crystals allow. A relaxation has settled once its forces are under 0.12 eV/Å and the next step promises under 0.03 eV, or once they are under 0.35 eV/Å and two steps have gained under 0.03 eV.", "check_against_measurements": {"summary": "This method failed its comparison with measurements on such contacts. Against published electron barriers of 28 contacts on ZnO and β-Ga₂O₃, it was 0.57 eV off (root mean square), and 0.28 eV too low on average. The difference between two contacts was 0.75 eV off, which is worse than the 0.25 eV of predicting none, as it makes barriers vary with the metal far more than measured ones do. Compounds and interface energies are unchecked. That comparison came before the search was made to favour stoichiometric faces, and a rerun of most of its cases was still worse than predicting none. The calculated gaps of ZnO and β-Ga₂O₃ are only 2.50 and 4.19 eV, against a measured 3.35 (as quoted in Allen's thesis, University of Canterbury, 2008) and 4.88 (as quoted by Mock et al., Physical Review B 96, 245205, 2017), so hole barriers are probably too low. So these values are this method's, and aren't known to be a real contact's.", "properties": {}}, "notes": ["with one cell, the barrier is that of the arrangement found, and another search could give a different one", "every interface is clean and at 0 K; the search lets the outer 3 to 4 Å of each crystal mix, which for a reactive metal can take up most or all of the contact, as that may be only 11 Å thick", "the search is short and can miss the lowest arrangement, and the barriers have no image lowering or band bending", "the k-mesh is shifted to leave out the zone's centre, so states at a band's very edge aren't sampled; a negative barrier means that the Fermi level lies in the band, and its size is rough", "in choosing the cells, any more or less O than a stoichiometric face has was priced at whichever end of the semiconductor's range of chemical potentials favours it least"], "caution": "Some of these results are doubtful; see the notes after them.", "electron_barrier_eV": 0.41, "hole_barrier_eV": 3.77, "hse06_band_gap_eV": 4.19, "interface_energy_J_per_m2": 2.24, "interface_energy_with_no_reservoir_J_per_m2": 2.45, "values_are": "means over the cells", "cells_without_a_result": 0, "barrier_standard_error_eV": 0.27, "barrier_standard_error_is": "from the 0.27 eV by which such a contact's cells usually scatter", "chemical_potentials_against_the_elements_eV": {"Ga": -2.61, "O": -1.74, "Mo": -0.25, "B": -0.49}, "cells": [{"contact_face": "(110)", "contact_strains_percent": [3.4, -3.2], "area_angstrom2": 74.5, "formula": "B24Ga64Mo56O96", "electron_barrier_eV": 0.41, "hole_barrier_eV": 3.77, "interface_energy_J_per_m2": 2.24, "k_mesh": [4, 4, 1], "largest_force_eV_per_angstrom": 0.115, "relaxation_settled": true, "thickest_mixed_layer_angstrom": 0.0, "contact_atoms": 80, "contact_atoms_over_3.6_angstrom_from_the_semiconductors": 54, "structure_from_the_learned_potential": {"lattice_angstrom": [[4.557, 6.128, 0.0], [-7.596, 6.128, 0.0], [-3.48, 1.672, 36.427]], "species": ["Mo", "Mo", "Mo", "Mo", "B", "B", "B", "B", "B", "B", "B", "B", "Mo", "Mo", "Mo", "Mo", "Mo", "Mo", "Mo", "Mo", "Mo", "Mo", "Mo", "Mo", "O", "O", "O", "O", "Ga", "Ga", "Ga", "Ga", "O", "O", "O", "O", "Ga", "Ga", "Ga", "Ga", "O", "O", "O", "O", "O", "O", "O", "O", "Ga", "Ga", "Ga", "Ga", "O", "O", "O", "O", "Ga", "Ga", "Ga", "Ga", "O", "O", "O", "O", "O", "O", "O", "O", "Ga", "Ga", "Ga", "Ga", "O", "O", "O", "O", "Ga", "Ga", "Ga", "Ga", "O", "O", "O", "O", "O", "O", "O", "O", "Ga", "Ga", "Ga", "Ga", "O", "O", "O", "O", "Ga", "Ga", "Ga", "Ga", "O", "O", "O", "O", "O", "O", "O", "O", "Ga", "Ga", "Ga", "Ga", "O", "O", "O", "O", "Ga", "Ga", "Ga", "Ga", "O", "O", "O", "O", "O", "O", "O", "O", "Ga", "Ga", "Ga", "Ga", "O", "O", "O", "O", "Ga", "Ga", "Ga", "Ga", "O", "O", "O", "O", "O", "O", "O", "O", "Ga", "Ga", "Ga", "Ga", "O", "O", "O", "O", "Ga", "Ga", "Ga", "Ga", "O", "O", "O", "O", "O", "O", "O", "O", "Ga", "Ga", "Ga", "Ga", "O", "O", "O", "O", "Ga", "Ga", "Ga", "Ga", "O", "O", "O", "O", "Mo", "Mo", "Mo", "Mo", "Mo", "Mo", "Mo", "Mo", "Mo", "Mo", "Mo", "Mo", "B", "B", "B", "B", "B", "B", "B", "B", "Mo", "Mo", "Mo", "Mo", "Mo", "Mo", "Mo", "Mo", "Mo", "Mo", "Mo", "Mo", "Mo", "Mo", "Mo", "Mo", "B", "B", "B", "B", "B", "B", "B", "B", "Mo", "Mo", "Mo", "Mo", "Mo", "Mo", "Mo", "Mo", "Mo", "Mo", "Mo", "Mo"], "cartesian_positions_angstrom": [[-2.382, 8.576, -14.942], [-2.742, 3.964, -14.942], [1.415, 5.476, -14.932], [-6.568, 7.022, -14.905], [-0.119, 9.055, -14.337], [1.382, 7.837, -14.324], [1.004, 3.255, -14.318], [-2.451, 10.932, -14.317], [-0.57, 4.47, -14.311], [-2.834, 6.365, -14.314], [-4.372, 7.557, -14.309], [3.63, 6.002, -14.286], [-4.76, 5.305, -13.681], [-0.616, 6.883, -13.671], [-0.944, 2.251, -13.64], [-4.411, 9.934, -13.608], [-1.635, 9.531, -12.586], [-5.863, 7.943, -12.498], [2.162, 6.431, -12.47], [-2.099, 4.955, -12.474], [-3.484, 2.828, -12.388], [0.539, 4.432, -12.368], [-3.233, 7.475, -12.378], [-2.824, 11.96, -12.291], [0.628, 6.106, -11.036], [-2.825, 6.226, -10.833], [3.335, 6.177, -10.81], [-6.091, 6.616, -10.768], [-1.421, 3.449, -10.356], [-2.967, 9.629, -10.288], [-0.123, 9.583, -10.245], [1.488, 3.349, -10.19], [1.529, 8.463, -10.137], [-4.453, 8.498, -9.931], [-1.516, 8.445, -9.692], [-0.066, 2.408, -9.601], [-4.59, 6.638, -9.457], [1.557, 6.594, -9.452], [0.025, 0.548, -9.374], [-1.584, 6.612, -9.358], [-4.567, 4.746, -8.902], [-1.497, 4.731, -8.867], [-2.994, 10.861, -8.826], [1.575, 4.672, -8.821], [0.027, 6.745, -8.183], [3.009, 6.755, -8.131], [-3.085, 6.738, -8.109], [-6.047, 6.77, -8.087], [0.013, 4.814, -7.431], [3.036, 4.831, -7.417], [-3.033, 4.823, -7.425], [-1.529, 10.962, -7.406], [-3.043, 2.91, -7.241], [-4.551, 9.058, -7.139], [-1.513, 9.06, -7.092], [0.003, 2.946, -7.024], [0.005, 8.074, -6.807], [-1.524, 1.966, -6.793], [-3.038, 8.093, -6.783], [-6.068, 8.1, -6.757], [-3.047, 11.347, -6.273], [-4.55, 5.171, -6.289], [1.516, 5.218, -6.274], [-1.519, 5.206, -6.288], [0.006, 7.605, -5.052], [-1.529, 1.479, -5.043], [-3.04, 7.593, -5.038], [-6.07, 7.583, -5.023], [-3.038, 10.878, -4.484], [-4.557, 4.751, -4.484], [1.519, 4.751, -4.484], [-1.519, 4.751, -4.484], [0.0, 3.757, -4.196], [-4.557, 9.885, -4.196], [-3.038, 3.757, -4.196], [-1.519, 9.885, -4.196], [0.0, 1.848, -3.866], [-4.557, 7.976, -3.866], [1.519, 7.976, -3.866], [-1.519, 7.976, -3.866], [-3.038, 12.213, -3.178], [-4.557, 6.085, -3.178], [1.519, 6.085, -3.178], [-1.519, 6.085, -3.178], [0.0, 8.141, -2.462], [-1.519, 2.013, -2.462], [-3.038, 8.141, -2.462], [-6.076, 8.141, -2.462], [0.0, 6.251, -1.775], [3.038, 6.251, -1.775], [-3.038, 6.251, -1.775], [-6.076, 6.251, -1.775], [0.0, 4.341, -1.445], [3.038, 4.341, -1.445], [-3.038, 4.341, -1.445], [-1.519, 10.469, -1.445], [0.0, 9.476, -1.156], [-1.519, 3.348, -1.156], [-3.038, 9.476, -1.156], [1.519, 3.348, -1.156], [0.0, 0.476, -0.616], [-4.557, 6.604, -0.616], [1.519, 6.604, -0.616], [-1.519, 6.604, -0.616], [0.0, 9.008, 0.616], [-1.519, 2.88, 0.616], [-3.038, 9.008, 0.616], [1.519, 2.88, 0.616], [0.0, 0.008, 1.156], [-4.557, 6.136, 1.156], [1.519, 6.136, 1.156], [-1.519, 6.136, 1.156], [0.0, 5.143, 1.445], [3.038, 5.143, 1.445], [-3.038, 5.143, 1.445], [-6.076, 5.143, 1.445], [0.0, 3.233, 1.775], [-4.557, 9.361, 1.775], [-3.038, 3.233, 1.775], [-1.519, 9.361, 1.775], [0.0, 1.343, 2.462], [-4.557, 7.471, 2.462], [1.519, 7.471, 2.462], [-1.519, 7.471, 2.462], [0.0, 9.527, 3.178], [-1.519, 3.399, 3.178], [-3.038, 9.527, 3.178], [1.519, 3.399, 3.178], [0.0, 7.636, 3.866], [-1.519, 1.509, 3.866], [-3.038, 7.636, 3.866], [-6.076, 7.636, 3.866], [0.0, 5.727, 4.196], [3.038, 5.727, 4.196], [-3.038, 5.727, 4.196], [-6.076, 5.727, 4.196], [-4.557, 4.734, 4.484], [-1.519, 4.734, 4.484], [-3.038, 10.861, 4.484], [1.519, 4.734, 4.484], [0.003, 1.892, 5.038], [-4.564, 8.027, 5.025], [1.512, 8.01, 5.051], [-1.509, 8.006, 5.043], [-4.558, 4.272, 6.275], [-1.52, 4.278, 6.287], [-3.03, 10.392, 6.273], [1.512, 4.31, 6.288], [-4.565, 7.512, 6.759], [-0.0, 1.395, 6.784], [-1.511, 7.517, 6.792], [1.515, 7.538, 6.806], [-3.04, 6.538, 7.024], [3.033, 6.548, 7.073], [-6.083, 6.56, 7.155], [0.006, 6.572, 7.24], [3.048, 4.65, 7.404], [-0.005, 4.658, 7.424], [-1.52, 10.784, 7.417], [-3.052, 4.67, 7.43], [-4.585, 8.842, 8.088], [0.048, 2.747, 8.11], [-1.488, 8.857, 8.126], [-3.07, 2.744, 8.176], [-4.619, 4.817, 8.822], [-3.08, 10.878, 8.825], [-1.54, 4.754, 8.865], [1.533, 4.738, 8.898], [-1.462, 2.875, 9.36], [-3.059, 8.934, 9.372], [-0.044, 9.02, 9.454], [1.552, 2.854, 9.462], [-2.968, 7.072, 9.598], [3.038, 7.164, 9.647], [-6.184, 7.13, 9.986], [-0.004, 7.139, 10.138], [-4.517, 6.129, 10.194], [1.656, 6.036, 10.236], [-3.12, 12.11, 10.28], [-1.61, 6.034, 10.35], [-4.524, 8.999, 10.765], [-1.789, 9.428, 10.803], [-0.209, 3.257, 10.828], [-3.638, 3.365, 11.021], [-3.225, 9.768, 12.291], [-3.534, 5.036, 12.354], [0.219, 1.986, 12.363], [0.468, 6.65, 12.385], [-0.61, 9.169, 12.469], [-0.913, 4.506, 12.47], [-4.744, 7.659, 12.492], [3.171, 6.061, 12.585], [-6.196, 5.663, 13.604], [-2.068, 7.225, 13.635], [-2.395, 2.586, 13.674], [1.749, 4.167, 13.677], [-2.085, 9.596, 14.286], [-6.243, 8.044, 14.302], [-0.177, 3.1, 14.308], [-2.446, 5.005, 14.308], [-3.599, 10.792, 14.316], [-4.01, 6.206, 14.31], [0.163, 7.76, 14.327], [1.661, 6.543, 14.341], [-4.041, 8.576, 14.9], [-4.427, 3.993, 14.932], [-0.27, 5.502, 14.939], [-0.629, 0.892, 14.942], [2.458, 5.081, 16.17], [-1.716, 3.542, 16.16], [-1.338, 8.158, 16.16], [-5.507, 6.613, 16.155], [1.298, 7.605, 16.343], [-2.871, 6.075, 16.329], [-2.487, 10.667, 16.327], [0.928, 2.999, 16.336], [-0.164, 5.644, 17.597], [-4.334, 4.114, 17.593], [-3.956, 8.708, 17.587], [-0.541, 1.047, 17.595], [-3.983, 11.085, 18.206], [-0.572, 3.429, 18.209], [-0.196, 8.026, 18.209], [-4.368, 6.495, 18.207], [-1.738, 9.244, 18.218], [-5.918, 7.712, 18.215], [2.05, 6.185, 18.22], [-2.124, 4.648, 18.218], [-6.328, 5.497, 18.826], [1.645, 3.965, 18.827], [-2.536, 2.433, 18.835], [-2.158, 7.027, 18.831], [-3.231, 9.664, 20.083], [0.176, 2.014, 20.086], [0.553, 6.602, 20.096], [-3.62, 5.067, 20.094], [3.204, 6.06, 20.253], [-0.983, 4.528, 20.264], [-0.595, 9.112, 20.263], [-4.775, 7.599, 20.262]]}, "structure_relaxed_in_r2scan": {"lattice_angstrom": [[4.557, 6.128, 0.0], [-7.596, 6.128, 0.0], [-3.472, 1.648, 36.46]], "species": ["Mo", "Mo", "Mo", "Mo", "B", "B", "B", "B", "B", "B", "B", "B", "Mo", "Mo", "Mo", "Mo", "Mo", "Mo", "Mo", "Mo", "Mo", "Mo", "Mo", "Mo", "O", "O", "O", "O", "Ga", "Ga", "Ga", "Ga", "O", "O", "O", "O", "Ga", "Ga", "Ga", "Ga", "O", "O", "O", "O", "O", "O", "O", "O", "Ga", "Ga", "Ga", "Ga", "O", "O", "O", "O", "Ga", "Ga", "Ga", "Ga", "O", "O", "O", "O", "O", "O", "O", "O", "Ga", "Ga", "Ga", "Ga", "O", "O", "O", "O", "Ga", "Ga", "Ga", "Ga", "O", "O", "O", "O", "O", "O", "O", "O", "Ga", "Ga", "Ga", "Ga", "O", "O", "O", "O", "Ga", "Ga", "Ga", "Ga", "O", "O", "O", "O", "O", "O", "O", "O", "Ga", "Ga", "Ga", "Ga", "O", "O", "O", "O", "Ga", "Ga", "Ga", "Ga", "O", "O", "O", "O", "O", "O", "O", "O", "Ga", "Ga", "Ga", "Ga", "O", "O", "O", "O", "Ga", "Ga", "Ga", "Ga", "O", "O", "O", "O", "O", "O", "O", "O", "Ga", "Ga", "Ga", "Ga", "O", "O", "O", "O", "Ga", "Ga", "Ga", "Ga", "O", "O", "O", "O", "O", "O", "O", "O", "Ga", "Ga", "Ga", "Ga", "O", "O", "O", "O", "Ga", "Ga", "Ga", "Ga", "O", "O", "O", "O", "Mo", "Mo", "Mo", "Mo", "Mo", "Mo", "Mo", "Mo", "Mo", "Mo", "Mo", "Mo", "B", "B", "B", "B", "B", "B", "B", "B", "Mo", "Mo", "Mo", "Mo", "Mo", "Mo", "Mo", "Mo", "Mo", "Mo", "Mo", "Mo", "Mo", "Mo", "Mo", "Mo", "B", "B", "B", "B", "B", "B", "B", "B", "Mo", "Mo", "Mo", "Mo", "Mo", "Mo", "Mo", "Mo", "Mo", "Mo", "Mo", "Mo"], "cartesian_positions_angstrom": [[-2.403, 8.562, -14.976], [-2.777, 3.95, -14.978], [1.374, 5.485, -14.944], [-6.584, 7.019, -14.918], [-0.181, 9.106, -14.351], [1.41, 7.819, -14.35], [1.004, 3.258, -14.351], [-2.456, 10.936, -14.329], [-0.636, 4.521, -14.327], [-2.783, 6.342, -14.323], [-4.409, 7.604, -14.339], [3.592, 6.038, -14.313], [-4.76, 5.357, -13.694], [-0.59, 6.911, -13.642], [-0.968, 2.284, -13.655], [-4.433, 9.975, -13.625], [-1.706, 9.558, -12.578], [-5.88, 7.954, -12.525], [2.154, 6.409, -12.47], [-2.169, 4.948, -12.422], [-3.491, 2.856, -12.428], [0.497, 4.402, -12.375], [-3.22, 7.506, -12.407], [-2.832, 11.997, -12.308], [0.593, 6.114, -11.051], [-2.869, 6.266, -10.791], [3.305, 6.205, -10.773], [-6.125, 6.605, -10.748], [-1.438, 3.434, -10.354], [-2.956, 9.568, -10.26], [-0.133, 9.536, -10.237], [1.506, 3.35, -10.191], [1.527, 8.455, -10.065], [-4.476, 8.493, -9.833], [-1.501, 8.449, -9.554], [-0.064, 2.43, -9.583], [-4.586, 6.617, -9.493], [1.564, 6.586, -9.473], [0.024, 0.566, -9.369], [-1.586, 6.616, -9.346], [-4.572, 4.743, -8.882], [-1.502, 4.739, -8.826], [-2.999, 10.862, -8.806], [1.575, 4.687, -8.797], [0.042, 6.74, -8.148], [3.017, 6.763, -8.103], [-3.082, 6.739, -8.076], [-6.051, 6.772, -8.068], [0.018, 4.829, -7.437], [3.047, 4.844, -7.427], [-3.034, 4.841, -7.43], [-1.526, 10.974, -7.421], [-3.041, 2.932, -7.169], [-4.547, 9.08, -7.064], [-1.512, 9.085, -6.995], [0.008, 2.962, -6.982], [0.004, 8.078, -6.812], [-1.518, 1.976, -6.796], [-3.035, 8.095, -6.783], [-6.065, 8.103, -6.766], [-3.041, 11.359, -6.253], [-4.551, 5.183, -6.27], [1.524, 5.223, -6.255], [-1.516, 5.212, -6.264], [0.008, 7.62, -5.032], [-1.526, 1.5, -5.025], [-3.041, 7.606, -5.016], [-6.07, 7.603, -5.007], [-3.038, 10.878, -4.484], [-4.557, 4.751, -4.484], [1.519, 4.751, -4.484], [-1.519, 4.751, -4.484], [0.0, 3.757, -4.196], [-4.557, 9.885, -4.196], [-3.038, 3.757, -4.196], [-1.519, 9.885, -4.196], [0.0, 1.848, -3.866], [-4.557, 7.976, -3.866], [1.519, 7.976, -3.866], [-1.519, 7.976, -3.866], [-3.038, 12.213, -3.178], [-4.557, 6.085, -3.178], [1.519, 6.085, -3.178], [-1.519, 6.085, -3.178], [0.0, 8.141, -2.462], [-1.519, 2.013, -2.462], [-3.038, 8.141, -2.462], [-6.076, 8.141, -2.462], [0.0, 6.251, -1.775], [3.038, 6.251, -1.775], [-3.038, 6.251, -1.775], [-6.076, 6.251, -1.775], [0.0, 4.341, -1.445], [3.038, 4.341, -1.445], [-3.038, 4.341, -1.445], [-1.519, 10.469, -1.445], [0.0, 9.476, -1.156], [-1.519, 3.348, -1.156], [-3.038, 9.476, -1.156], [1.519, 3.348, -1.156], [0.0, 0.476, -0.616], [-4.557, 6.604, -0.616], [1.519, 6.604, -0.616], [-1.519, 6.604, -0.616], [0.0, 9.008, 0.616], [-1.519, 2.88, 0.616], [-3.038, 9.008, 0.616], [1.519, 2.88, 0.616], [0.0, 0.008, 1.156], [-4.557, 6.136, 1.156], [1.519, 6.136, 1.156], [-1.519, 6.136, 1.156], [0.0, 5.143, 1.445], [3.038, 5.143, 1.445], [-3.038, 5.143, 1.445], [-6.076, 5.143, 1.445], [0.0, 3.233, 1.775], [-4.557, 9.361, 1.775], [-3.038, 3.233, 1.775], [-1.519, 9.361, 1.775], [0.0, 1.343, 2.462], [-4.557, 7.471, 2.462], [1.519, 7.471, 2.462], [-1.519, 7.471, 2.462], [0.0, 9.527, 3.178], [-1.519, 3.399, 3.178], [-3.038, 9.527, 3.178], [1.519, 3.399, 3.178], [0.0, 7.636, 3.866], [-1.519, 1.509, 3.866], [-3.038, 7.636, 3.866], [-6.076, 7.636, 3.866], [0.0, 5.727, 4.196], [3.038, 5.727, 4.196], [-3.038, 5.727, 4.196], [-6.076, 5.727, 4.196], [-4.557, 4.734, 4.484], [-1.519, 4.734, 4.484], [-3.038, 10.861, 4.484], [1.519, 4.734, 4.484], [0.003, 1.878, 5.016], [-4.563, 8.009, 5.007], [1.512, 7.992, 5.032], [-1.511, 7.984, 5.025], [-4.56, 4.26, 6.254], [-1.52, 4.272, 6.264], [-3.034, 10.38, 6.252], [1.515, 4.3, 6.269], [-4.567, 7.508, 6.765], [-0.0, 1.389, 6.784], [-1.518, 7.506, 6.795], [1.518, 7.533, 6.811], [-3.044, 6.521, 6.982], [3.034, 6.526, 6.995], [-6.084, 6.532, 7.065], [0.006, 6.551, 7.169], [3.048, 4.637, 7.421], [-0.002, 4.642, 7.429], [-1.525, 10.767, 7.426], [-3.054, 4.654, 7.437], [-4.578, 8.838, 8.068], [0.049, 2.745, 8.076], [-1.493, 8.848, 8.102], [-3.075, 2.743, 8.147], [-4.609, 4.797, 8.796], [-3.072, 10.877, 8.805], [-1.531, 4.743, 8.827], [1.539, 4.74, 8.881], [-1.447, 2.867, 9.347], [-3.056, 8.917, 9.368], [-0.04, 9.025, 9.471], [1.554, 2.866, 9.493], [-2.966, 7.053, 9.583], [3.028, 7.162, 9.554], [-6.151, 7.118, 9.834], [0.001, 7.156, 10.065], [-4.537, 6.133, 10.19], [1.66, 6.074, 10.236], [-3.113, 12.17, 10.258], [-1.591, 6.048, 10.353], [-4.5, 9.006, 10.748], [-1.774, 9.405, 10.77], [-0.158, 3.215, 10.788], [-3.619, 3.37, 11.045], [-3.231, 9.741, 12.306], [-3.523, 5.079, 12.372], [0.195, 1.978, 12.404], [0.464, 6.628, 12.427], [-0.621, 9.201, 12.467], [-0.858, 4.536, 12.423], [-4.74, 7.656, 12.524], [3.24, 6.052, 12.577], [-6.187, 5.637, 13.623], [-2.056, 7.199, 13.653], [-2.434, 2.572, 13.64], [1.736, 4.124, 13.692], [-2.059, 9.572, 14.31], [-6.212, 8.006, 14.337], [-0.239, 3.138, 14.322], [-2.39, 4.963, 14.325], [-3.604, 10.801, 14.327], [-4.027, 6.223, 14.35], [0.125, 7.79, 14.348], [1.712, 6.506, 14.348], [-4.036, 8.592, 14.916], [-4.398, 3.996, 14.941], [-0.248, 5.532, 14.976], [-0.621, 0.92, 14.973], [2.462, 5.076, 16.172], [-1.712, 3.539, 16.187], [-1.343, 8.157, 16.18], [-5.51, 6.602, 16.175], [1.303, 7.601, 16.346], [-2.862, 6.072, 16.338], [-2.49, 10.662, 16.335], [0.934, 3.004, 16.335], [-0.174, 5.633, 17.609], [-4.342, 4.098, 17.593], [-3.957, 8.697, 17.601], [-0.541, 1.045, 17.613], [-3.984, 11.081, 18.232], [-0.571, 3.419, 18.234], [-0.187, 8.016, 18.221], [-4.358, 6.486, 18.222], [-1.752, 9.242, 18.236], [-5.925, 7.711, 18.224], [2.045, 6.176, 18.225], [-2.138, 4.644, 18.236], [-6.322, 5.497, 18.849], [1.641, 3.957, 18.845], [-2.539, 2.433, 18.857], [-2.154, 7.032, 18.865], [-3.242, 9.657, 20.112], [0.166, 1.998, 20.122], [0.552, 6.596, 20.122], [-3.634, 5.058, 20.12], [3.195, 6.054, 20.285], [-0.986, 4.528, 20.282], [-0.595, 9.1, 20.278], [-4.784, 7.591, 20.27]]}}], "notes_on_the_results": {"notes": ["the search could add or remove atoms at the chemical potentials given, as if from a reservoir, and the interface energy includes what that gained; had the two crystals been their only source, with pure elements left over, the same cells would give 2.45 J/m², or less if those elements reacted in turn", "the valence edge is the highest level on the k-mesh, without spin–orbit coupling, so the gap and the hole barrier may be a little over this method's converged values"]}, "run_times": ["structure search with the learned potential PET-MAD, 4 runs (231 to 241 atoms): 1,133 to 1,364 s each on 16 vCPUs (AMD EPYC).", "r²SCAN relaxation (240 atoms): 551 s on 16 vCPUs (AMD EPYC).", "r²SCAN single point (240 atoms): 1,669 s on 60 vCPUs (Intel Xeon)."]}